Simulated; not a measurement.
{"material": "amorphous SiO₂/largely crystalline HfO₂ with an oxide layer of 75% Yb and 25% In", "family": "dipole layers between amorphous silica and largely crystalline hafnia", "design": {"dopant": "Yb", "codopant": "In", "share": 25}, "added_cations_1e14_per_cm2": {"In": 1.81, "Yb": 5.44}, "method": "Learned potentials made this structure. NEP89 quenched the two films, and PET-MAD relaxed them, and then, with every mass set to 25 u, melted the middle of the stack at 5000 K, held it at 3200 K for 4.5 ps, cooled it to 1400 K in 9 ps and then to 100 K, and relaxed it. r²SCAN in VASP at 420 eV (PAW, Γ point, dipole correction) then relaxed it for up to 12 steps, towards 0.12 eV/Å. Atoms tagged 0 stayed where the potentials put them, and those tagged 2 moved as one body. A threshold shift is the vacuum step of a blank, which is the same stack with a layer of HfO₂, less this stack's. The learned potential is poor for open 4f shells, so it melted Lu in place of Yb, and only the DFT relaxation tells the two apart. There Yb is trivalent, with its 4f electrons held in the core, so their levels are left out of the gap. Our DFT code has no PAW file of Eu, Gd or Yb with 4f in the core, so VASP calculated these cells. The undoped ones are our DFT code's.", "check_against_measurements": "This method missed its check: for six elements, differences between mean shifts were 0.32 V off, where 0.25 was allowed and predicting no change gives 0.44. That supports a large change's direction, and not its size. The other quantities are unchecked. No measured shift was compared for In. No measured shift was compared for Yb.", "limits": "There is no silicon channel, gate metal or fixed charge, and the layer was put at the interface by hand. The potentials have no explicit long-range electrostatics. PET-MAD's energies favour large dipoles more than r²SCAN's do, so it probably exaggerates differences between layers. The slab's free faces can set its gap. The melt's height is fixed by an assumed volume for each oxide, which the added thickness mostly repeats.", "note": "This is one small glass. Its step scatters from glass to glass by 0.6 to 1.2 V, depending on the layer, so only the mean of many is a prediction. A state's shares are of its weight inside VASP's PAW spheres, and another division would give other shares.", "zero_of_the_shifts": "The blank only adds HfO₂ to HfO₂, which should shift nothing, yet its vacuum step lies 0.26 ± 0.05 V from that of the stack with no layer, for an unknown cause. So the zero of these shifts is unsure by about that much, and those from the blank were mostly more negative than the measured ones. This layer's mean shift is negative from the blank and positive from the stack with no layer, so the calculation doesn't show which way it moves a threshold.", "threshold_shift_of_all_cells_V": {"mean": -0.165, "standard_error": 0.072, "cells": 125, "mean_from_the_stack_with_no_layer": 0.103}, "r2SCAN": {"vacuum_step_hafnia_less_silica_eV": -1.762, "slab_gap_eV": 3.869, "highest_filled_state_shares": {"O": 0.92, "Si": 0.0, "Hf": 0.04, "Yb": 0.02, "In": 0.03}, "lowest_empty_state_shares": {"O": 0.23, "Si": 0.01, "Hf": 0.59, "Yb": 0.04, "In": 0.13}, "threshold_shift_V": -0.099, "largest_force_left_eV_per_angstrom": 0.163, "dopants": {"In": {"effective_coordination_number": 4.77, "oxygen_bond_angstrom": 2.125, "share_of_its_oxygens_on_Si": 0.62, "share_of_its_oxygens_on_Hf": 0.38}, "Yb": {"effective_coordination_number": 5.49, "oxygen_bond_angstrom": 2.23, "share_of_its_oxygens_on_Si": 0.59, "share_of_its_oxygens_on_Hf": 0.56}}, "Si_O_Si_bridges": 38, "oxygens_on_one_Si": 20, "O_O_bonds": 0}, "structure_from_the_learned_potentials": {"cell_angstrom": [10.5, 10.5, 29.0], "elements": "O O O O Si O Si O O O O O Si O O Si Si Si O Si Si O O O Si O Si O O Si O O O Si O O O O O Si Si O O Si O O O O O Si Si O O O O O O Si Si O Si O O O Si Si O O Si O O Si O Hf Hf O O O O O O O O O O O O Hf O O Hf Hf O O O Hf Hf O O Hf O Hf Hf O Hf Hf Hf Hf O O Hf O Hf O O O O O O O O O O Hf O O O O Hf Hf Hf Hf O O O O Hf O Hf O O Hf O O Yb O O O O O O O O In O Yb Yb In O Yb Yb Yb O O", "tags": "01001111001000010100011011110001001000001110110010001011111100011010110121211222221112211222122211121112112111222212111121112122211212222221211111111111111111111111", "positions_angstrom": [[7.958, 3.794, 7.681], [8.912, 9.706, 12.567], [5.118, 6.359, 5.381], [9.864, 5.05, 6.13], [2.904, 9.648, 9.66], [0.885, 2.879, 9.86], [4.533, 4.409, 10.205], [4.093, 1.167, 13.978], [9.252, 0.925, 7.832], [0.346, 1.408, 5.699], [4.883, 6.011, 9.966], [6.62, 9.999, 7.695], [1.799, 3.466, 8.643], [5.679, 4.941, 7.47], [5.818, 0.955, 5.522], [10.114, 6.547, 12.172], [1.825, 1.175, 6.377], [3.462, 6.557, 16.642], [1.164, 7.209, 6.588], [4.845, 2.131, 6.073], [5.746, 4.946, 5.837], [5.96, 3.694, 9.717], [7.804, 0.279, 10.151], [1.703, 10.051, 6.382], [0.967, 1.398, 10.562], [3.647, 8.13, 16.223], [2.573, 9.371, 16.638], [6.357, 6.699, 12.032], [5.318, 7.782, 7.71], [0.31, 5.913, 7.162], [3.46, 8.271, 6.036], [4.295, 4.269, 11.788], [8.858, 8.914, 8.861], [5.643, 9.071, 8.644], [1.073, 7.177, 12.467], [2.117, 8.838, 8.461], [7.311, 4.863, 5.372], [4.976, 3.59, 5.321], [1.847, 2.175, 7.665], [2.095, 8.552, 6.863], [8.959, 7.344, 9.33], [9.166, 7.104, 13.459], [6.05, 8.456, 10.083], [9.296, 1.217, 6.203], [2.267, 6.458, 17.808], [3.262, 3.899, 9.286], [4.357, 10.012, 8.962], [9.771, 6.56, 8.187], [7.546, 6.54, 9.535], [6.4, 3.652, 8.154], [5.002, 7.804, 6.11], [8.697, 2.614, 5.627], [9.638, 7.265, 10.796], [8.28, 0.032, 5.653], [10.347, 0.348, 10.054], [6.489, 10.261, 12.333], [2.842, 8.696, 10.98], [9.043, 0.0, 9.156], [7.941, 0.344, 11.784], [10.1, 4.968, 12.189], [6.719, 10.214, 6.058], [3.318, 1.574, 5.799], [5.481, 2.404, 7.583], [0.807, 1.72, 12.151], [6.934, 3.379, 14.952], [8.514, 4.124, 6.184], [2.344, 0.601, 10.167], [6.064, 8.851, 5.433], [6.186, 6.855, 10.391], [1.115, 8.789, 16.226], [1.253, 4.799, 7.894], [2.432, 8.1, 12.46], [6.363, 2.585, 21.856], [6.315, 0.817, 17.966], [7.828, 2.583, 23.248], [10.315, 7.373, 19.329], [5.094, 4.563, 19.916], [1.11, 6.085, 21.859], [1.111, 9.59, 21.855], [1.113, 2.588, 21.865], [9.086, 9.598, 21.658], [3.874, 7.839, 23.614], [9.632, 5.532, 17.547], [10.322, 4.183, 19.997], [7.334, 6.652, 18.664], [6.68, 4.331, 23.678], [3.838, 9.6, 21.659], [9.155, 1.623, 16.053], [2.427, 2.984, 14.505], [3.873, 4.337, 23.625], [5.25, 7.834, 22.149], [7.833, 6.082, 23.247], [9.914, 2.403, 17.774], [1.436, 7.838, 23.668], [9.089, 2.586, 21.666], [5.244, 0.836, 22.148], [6.516, 5.004, 17.791], [2.564, 4.14, 19.623], [6.889, 6.178, 16.155], [10.494, 0.838, 22.15], [5.033, 0.858, 19.964], [4.089, 9.572, 19.502], [1.144, 2.736, 18.939], [6.686, 7.833, 23.674], [3.608, 5.888, 19.552], [4.105, 2.679, 19.559], [7.833, 9.587, 23.244], [1.447, 4.28, 15.609], [7.538, 1.865, 14.691], [7.513, 1.13, 19.487], [2.583, 6.085, 23.244], [6.36, 9.585, 21.859], [2.581, 2.587, 23.253], [9.12, 4.337, 23.622], [10.118, 3.464, 15.078], [1.429, 0.835, 23.677], [2.623, 9.336, 18.262], [7.747, 4.138, 19.19], [10.372, 0.567, 14.905], [3.3, 5.521, 15.416], [9.12, 0.835, 23.623], [7.976, 0.246, 16.928], [0.019, 1.334, 20.013], [9.019, 5.828, 19.468], [6.677, 0.836, 23.674], [4.522, 7.713, 20.009], [3.871, 0.838, 23.621], [1.432, 4.339, 23.679], [10.498, 7.838, 22.146], [8.84, 2.448, 19.622], [0.277, 7.212, 17.342], [10.497, 4.335, 22.154], [7.527, 3.635, 16.481], [9.087, 6.088, 21.662], [9.125, 7.839, 23.615], [3.84, 6.083, 21.662], [2.582, 9.59, 23.243], [3.838, 2.59, 21.667], [5.245, 4.332, 22.153], [8.28, 1.856, 12.094], [6.362, 6.081, 21.862], [3.928, 2.18, 15.807], [5.648, 9.454, 18.186], [2.731, 0.368, 16.047], [8.886, 5.626, 15.382], [2.135, 3.207, 17.112], [3.634, 7.224, 13.036], [5.115, 2.706, 17.814], [7.696, 4.382, 13.938], [5.42, 0.875, 16.152], [0.571, 6.111, 15.524], [2.627, 1.464, 19.164], [5.316, 3.575, 14.919], [7.353, 8.27, 12.949], [1.836, 9.327, 13.407], [1.974, 0.931, 13.8], [7.136, 8.236, 16.82], [5.932, 0.257, 14.253], [6.665, 8.849, 14.809], [4.699, 5.479, 13.383], [10.322, 8.921, 14.396], [9.595, 3.129, 12.931], [9.17, 7.912, 16.196], [4.628, 5.971, 17.693]]}, "structure_after_r2SCAN": {"cell_angstrom": [10.5, 10.5, 29.0], "elements": "O O O O Si O Si O O O O O Si O O Si Si Si O Si Si O O O Si O Si O O Si O O O Si O O O O O Si Si O O Si O O O O O Si Si O O O O O O Si Si O Si O O O Si Si O O Si O O Si O Hf Hf O O O O O O O O O O O O Hf O O Hf Hf O O O Hf Hf O O Hf O Hf Hf O Hf Hf Hf Hf O O Hf O Hf O O O O O O O O O O Hf O O O O Hf Hf Hf Hf O O O O Hf O Hf O O Hf O O Yb O O O O O O O O In O Yb Yb In O Yb Yb Yb O O", "tags": "01001111001000010100011011110001001000001110110010001011111100011010110121211222221112211222122211121112112111222212111121112122211212222221211111111111111111111111", "positions_angstrom": [[7.958, 3.794, 7.681], [9.017, 9.894, 12.524], [5.118, 6.359, 5.381], [9.864, 5.05, 6.13], [2.904, 9.695, 9.62], [0.825, 2.898, 9.815], [4.543, 4.427, 10.186], [4.363, 1.512, 13.856], [9.252, 0.925, 7.832], [0.346, 1.408, 5.699], [4.924, 6.033, 9.97], [6.62, 9.999, 7.695], [1.799, 3.466, 8.643], [5.679, 4.941, 7.47], [5.818, 0.955, 5.522], [10.236, 6.769, 12.169], [1.825, 1.175, 6.377], [3.738, 6.935, 16.439], [1.164, 7.209, 6.588], [4.845, 2.131, 6.073], [5.746, 4.946, 5.837], [5.967, 3.704, 9.715], [7.828, 0.336, 10.109], [1.703, 10.051, 6.382], [0.97, 1.421, 10.518], [3.881, 8.495, 15.957], [2.819, 9.738, 16.41], [6.39, 6.806, 12.052], [5.318, 7.782, 7.71], [0.31, 5.913, 7.162], [3.46, 8.271, 6.036], [4.309, 4.3, 11.762], [8.858, 8.914, 8.861], [5.643, 9.071, 8.644], [1.022, 7.692, 12.561], [2.117, 8.838, 8.461], [7.311, 4.863, 5.372], [4.976, 3.59, 5.321], [1.847, 2.175, 7.665], [2.095, 8.552, 6.863], [8.984, 7.358, 9.325], [9.2, 7.272, 13.38], [6.08, 8.486, 10.082], [9.296, 1.217, 6.203], [2.554, 6.874, 17.613], [3.258, 3.907, 9.286], [4.357, 10.012, 8.962], [9.771, 6.56, 8.187], [7.586, 6.548, 9.583], [6.4, 3.652, 8.154], [5.002, 7.804, 6.11], [8.697, 2.614, 5.627], [9.734, 7.335, 10.75], [8.28, 0.032, 5.653], [10.376, 0.33, 10.043], [6.594, 10.447, 12.3], [2.908, 8.763, 10.931], [9.063, -0.001, 9.142], [8.04, 0.515, 11.723], [10.494, 5.21, 12.232], [6.719, 10.214, 6.058], [3.318, 1.574, 5.799], [5.481, 2.404, 7.583], [0.892, 1.814, 12.089], [7.227, 3.634, 14.762], [8.514, 4.124, 6.184], [2.352, 0.658, 10.097], [6.064, 8.851, 5.433], [6.215, 6.89, 10.406], [1.357, 9.135, 16.041], [1.253, 4.799, 7.894], [2.548, 8.329, 12.453], [6.72, 3.036, 21.573], [6.705, 1.186, 17.778], [8.185, 3.033, 22.965], [10.581, 7.771, 19.068], [5.431, 5.014, 19.67], [1.467, 6.536, 21.576], [1.468, 10.04, 21.572], [1.47, 3.039, 21.582], [9.443, 10.049, 21.375], [4.231, 8.29, 23.332], [9.923, 5.875, 17.337], [10.666, 4.598, 19.738], [7.602, 6.982, 18.457], [7.038, 4.782, 23.395], [4.194, 10.05, 21.376], [9.479, 1.946, 15.857], [2.732, 3.371, 14.234], [4.23, 4.788, 23.342], [5.607, 8.284, 21.866], [8.19, 6.533, 22.964], [10.274, 2.761, 17.539], [1.793, 8.289, 23.385], [9.446, 3.037, 21.383], [5.601, 1.286, 21.865], [6.769, 5.257, 17.591], [2.923, 4.553, 19.323], [7.181, 6.429, 15.977], [10.852, 1.289, 21.867], [5.384, 1.299, 19.692], [4.428, 10.009, 19.238], [1.512, 3.13, 18.688], [7.043, 8.284, 23.391], [3.932, 6.334, 19.302], [4.474, 3.126, 19.303], [8.19, 10.038, 22.962], [1.69, 4.602, 15.335], [7.809, 2.111, 14.523], [7.878, 1.555, 19.298], [2.94, 6.536, 22.962], [6.717, 10.035, 21.576], [2.938, 3.037, 22.97], [9.477, 4.788, 23.339], [10.394, 3.724, 14.874], [1.786, 1.286, 23.394], [2.961, 9.729, 18.029], [8.072, 4.505, 18.969], [10.634, 0.849, 14.726], [3.565, 5.814, 15.289], [9.477, 1.286, 23.34], [8.296, 0.601, 16.744], [0.403, 1.754, 19.773], [9.298, 6.216, 19.22], [7.034, 1.286, 23.391], [4.837, 8.156, 19.753], [4.228, 1.289, 23.338], [1.789, 4.79, 23.396], [10.855, 8.289, 21.863], [9.214, 2.864, 19.355], [0.545, 7.556, 17.113], [10.854, 4.786, 21.871], [7.858, 3.917, 16.274], [9.444, 6.539, 21.379], [9.482, 8.29, 23.332], [4.197, 6.534, 21.379], [2.939, 10.041, 22.96], [4.195, 3.041, 21.384], [5.602, 4.782, 21.87], [8.44, 2.033, 11.909], [6.718, 6.532, 21.58], [4.168, 2.576, 15.612], [6.019, 9.84, 18.0], [2.936, 0.746, 15.835], [9.137, 5.87, 15.207], [2.438, 3.562, 16.825], [3.64, 7.302, 12.962], [5.536, 3.282, 17.614], [8.018, 4.587, 13.728], [5.617, 1.29, 16.087], [0.826, 6.427, 15.305], [3.026, 1.895, 18.843], [5.616, 3.879, 14.738], [7.414, 8.444, 12.907], [2.167, 9.645, 13.355], [2.237, 1.235, 13.677], [7.42, 8.465, 16.728], [6.138, 0.517, 14.228], [6.807, 9.098, 14.772], [4.774, 5.591, 13.27], [10.52, 9.192, 14.196], [9.746, 3.343, 12.755], [9.431, 8.234, 16.001], [4.941, 6.403, 17.468]]}, "run_times": ["melt and quench of 2 cells with the learned potential PET-MAD, 64 runs (164 atoms): 4,088 to 6,541 s each on 4 vCPUs (AMD EPYC).", "r²SCAN relaxation in VASP, 127 runs (164 atoms): 902 to 9,894 s each on 16 vCPUs (AMD EPYC, Intel Xeon).", "HSE06 single point in VASP, 4 runs (164 atoms): 1,234 to 2,274 s each on 16 vCPUs (AMD EPYC).", "r²SCAN relaxation in VASP, with no result as it passed its time limit: 24,004 s on 16 vCPUs (AMD EPYC)."]}